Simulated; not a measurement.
{"series": "Ions by the loss of X from Mo(OMe)X, in the gas", "what_changes": "the ligand X", "about": "These values are gathered from the members' own records, and the series may have further members that aren't given here. A pair of members is compared in the methods that have both. The methods disagree on it if two put it in opposite orders, each by more than any stated margin, and it's otherwise too close to tell if one is within that margin. Signs are counted likewise. A percentage is null where the mean size is within the margin. Agreement between methods doesn't show that they're right.", "quantities": [{"quantity": "the threshold at 0 K of dissociative attachment, with the electron on what is lost, in eV", "methods_and_checks": ["A threshold is the least energy that an electron has to bring for the parts at rest, with no barrier or resonance calculated, and a negative one means that the step gives out energy. Single points in PySCF, in a triple-zeta basis with diffuse functions (quadruple zeta for CCSD(T)), on ωB97X-D3(BJ) structures, with a shared spin–orbit shift and, unless the value is vertical, zero-point energy. A member may never have been made. Each ion has the lowest form that any start reached. Other isomers weren't searched for, and may lie lower. Thresholds of attachment aren't checked against measurements."], "members": [{"member": "e⁻ + MoCp(OMe) → Mo(OMe) + Cp⁻ (X = Cp)", "ωB97M-V": 2.42, "PBE0-D3(BJ)": 2.33, "r²SCAN-D4": 2.18, "B2GP-PLYP-D3(BJ)": 2.64, "CCSD(T)": 2.57}, {"member": "e⁻ + MoCl(OMe) → Mo(OMe) + Cl⁻ (X = Cl)", "ωB97M-V": 0.75, "PBE0-D3(BJ)": 0.76, "r²SCAN-D4": 0.74, "B2GP-PLYP-D3(BJ)": 0.86, "CCSD(T)": 0.8}], "agreement": {"margin": 0.05, "all methods": {"on_each_member's_sign": {"agree": 2, "disagree": 0}, "on_each_pair's_order": {"agree": 1, "disagree": 0}}, "PBE0-D3(BJ) against ωB97M-V": {"on_each_member's_sign": {"agree": 2, "disagree": 0}, "on_each_pair's_order": {"agree": 1, "disagree": 0}, "mean_difference": -0.04, "mean_absolute_difference_as_percent_of_the_mean_size": 3.2, "mean_absolute_difference_in_changes_between_members_as_percent_of_their_mean_size": 6.0}, "r²SCAN-D4 against ωB97M-V": {"on_each_member's_sign": {"agree": 2, "disagree": 0}, "on_each_pair's_order": {"agree": 1, "disagree": 0}, "mean_difference": -0.125, "mean_absolute_difference_as_percent_of_the_mean_size": 7.9, "mean_absolute_difference_in_changes_between_members_as_percent_of_their_mean_size": 13.8}, "B2GP-PLYP-D3(BJ) against ωB97M-V": {"on_each_member's_sign": {"agree": 2, "disagree": 0}, "on_each_pair's_order": {"agree": 1, "disagree": 0}, "mean_difference": 0.165, "mean_absolute_difference_as_percent_of_the_mean_size": 10.4, "mean_absolute_difference_in_changes_between_members_as_percent_of_their_mean_size": 6.6}, "CCSD(T) against ωB97M-V": {"on_each_member's_sign": {"agree": 2, "disagree": 0}, "on_each_pair's_order": {"agree": 1, "disagree": 0}, "mean_difference": 0.1, "mean_absolute_difference_as_percent_of_the_mean_size": 6.3, "mean_absolute_difference_in_changes_between_members_as_percent_of_their_mean_size": 6.0}}}, {"quantity": "the threshold at 0 K of dissociative ionisation, in eV", "methods_and_checks": ["A threshold is the least energy that an electron has to bring for the parts at rest, with no barrier or resonance calculated, and a negative one means that the step gives out energy. Single points in PySCF, in a triple-zeta basis with diffuse functions (quadruple zeta for CCSD(T)), on ωB97X-D3(BJ) structures, with a shared spin–orbit shift and, unless the value is vertical, zero-point energy. A member may never have been made. Each ion has the lowest form that any start reached. Other isomers weren't searched for, and may lie lower. The check that follows covers only the members that are marked as within it. On 16 measured thresholds of dissociative ionisation (of halomethanes, three hydrides and three carbonyls), ωB97M-V is off by a mean of 0.25 eV (2.1%), which passes the limit of 3% that was set beforehand, as do its trends."], "members": [{"member": "e⁻ + MoCp(OMe) → Mo(OMe)⁺ + Cp + 2 e⁻ (X = Cp)", "ωB97M-V": 11.31, "PBE0-D3(BJ)": 11.24, "r²SCAN-D4": 11.05, "B2GP-PLYP-D3(BJ)": 11.51, "CCSD(T)": 11.49}, {"member": "e⁻ + MoCl(OMe) → Mo(OMe)⁺ + Cl + 2 e⁻ (X = Cl)", "ωB97M-V": 11.45, "PBE0-D3(BJ)": 11.45, "r²SCAN-D4": 11.49, "B2GP-PLYP-D3(BJ)": 11.4, "CCSD(T)": 11.42}], "agreement": {"margin": 0.05, "all methods": {"on_each_member's_sign": {"agree": 2, "disagree": 0}, "on_each_pair's_order": {"agree": 0, "disagree": 1}}, "PBE0-D3(BJ) against ωB97M-V": {"on_each_member's_sign": {"agree": 2, "disagree": 0}, "on_each_pair's_order": {"agree": 1, "disagree": 0}, "mean_difference": -0.035, "mean_absolute_difference_as_percent_of_the_mean_size": 0.3, "mean_absolute_difference_in_changes_between_members_as_percent_of_their_mean_size": 50.0}, "r²SCAN-D4 against ωB97M-V": {"on_each_member's_sign": {"agree": 2, "disagree": 0}, "on_each_pair's_order": {"agree": 1, "disagree": 0}, "mean_difference": -0.11, "mean_absolute_difference_as_percent_of_the_mean_size": 1.3, "mean_absolute_difference_in_changes_between_members_as_percent_of_their_mean_size": 214.3}, "B2GP-PLYP-D3(BJ) against ωB97M-V": {"on_each_member's_sign": {"agree": 2, "disagree": 0}, "on_each_pair's_order": {"agree": 0, "disagree": 1}, "mean_difference": 0.075, "mean_absolute_difference_as_percent_of_the_mean_size": 1.1, "mean_absolute_difference_in_changes_between_members_as_percent_of_their_mean_size": 178.6}, "CCSD(T) against ωB97M-V": {"on_each_member's_sign": {"agree": 2, "disagree": 0}, "on_each_pair's_order": {"agree": 0, "disagree": 1}, "mean_difference": 0.075, "mean_absolute_difference_as_percent_of_the_mean_size": 0.9, "mean_absolute_difference_in_changes_between_members_as_percent_of_their_mean_size": 150.0}}}, {"quantity": "the threshold at 0 K of dissociative attachment, with the electron on what remains, in eV", "methods_and_checks": ["A threshold is the least energy that an electron has to bring for the parts at rest, with no barrier or resonance calculated, and a negative one means that the step gives out energy. Single points in PySCF, in a triple-zeta basis with diffuse functions (quadruple zeta for CCSD(T)), on ωB97X-D3(BJ) structures, with a shared spin–orbit shift and, unless the value is vertical, zero-point energy. A member may never have been made. Each ion has the lowest form that any start reached. Other isomers weren't searched for, and may lie lower. Thresholds of attachment aren't checked against measurements."], "members": [{"member": "e⁻ + MoCp(OMe) → Mo(OMe)⁻ + Cp (X = Cp)", "ωB97M-V": 3.47, "PBE0-D3(BJ)": 3.56, "r²SCAN-D4": 3.4, "B2GP-PLYP-D3(BJ)": 3.85, "CCSD(T)": 3.59}, {"member": "e⁻ + MoCl(OMe) → Mo(OMe)⁻ + Cl (X = Cl)", "ωB97M-V": 3.6, "PBE0-D3(BJ)": 3.78, "r²SCAN-D4": 3.83, "B2GP-PLYP-D3(BJ)": 3.75, "CCSD(T)": 3.52}], "agreement": {"margin": 0.05, "all methods": {"on_each_member's_sign": {"agree": 2, "disagree": 0}, "on_each_pair's_order": {"agree": 0, "disagree": 1}}, "PBE0-D3(BJ) against ωB97M-V": {"on_each_member's_sign": {"agree": 2, "disagree": 0}, "on_each_pair's_order": {"agree": 1, "disagree": 0}, "mean_difference": 0.135, "mean_absolute_difference_as_percent_of_the_mean_size": 3.8, "mean_absolute_difference_in_changes_between_members_as_percent_of_their_mean_size": 69.2}, "r²SCAN-D4 against ωB97M-V": {"on_each_member's_sign": {"agree": 2, "disagree": 0}, "on_each_pair's_order": {"agree": 1, "disagree": 0}, "mean_difference": 0.08, "mean_absolute_difference_as_percent_of_the_mean_size": 4.2, "mean_absolute_difference_in_changes_between_members_as_percent_of_their_mean_size": 230.8}, "B2GP-PLYP-D3(BJ) against ωB97M-V": {"on_each_member's_sign": {"agree": 2, "disagree": 0}, "on_each_pair's_order": {"agree": 0, "disagree": 1}, "mean_difference": 0.265, "mean_absolute_difference_as_percent_of_the_mean_size": 7.5, "mean_absolute_difference_in_changes_between_members_as_percent_of_their_mean_size": 176.9}, "CCSD(T) against ωB97M-V": {"on_each_member's_sign": {"agree": 2, "disagree": 0}, "on_each_pair's_order": {"agree": 0, "disagree": 1}, "mean_difference": 0.02, "mean_absolute_difference_as_percent_of_the_mean_size": 2.8, "mean_absolute_difference_in_changes_between_members_as_percent_of_their_mean_size": 153.8}}}]}